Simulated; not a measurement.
{"formula": "Sc2GaTe", "space_group": "Cmcm", "property": "electric field gradients and quadrupole couplings", "method": {"name": "r²SCAN", "program": "dft", "known_error": "In our tests on 74 crystals, 83 quadrupole couplings of various elements lay typically 10% from the measured ones, and within 25% four times in five, though small ones can be far off."}, "notes": ["The gradients are for atoms at rest. Vzz is the tensor's principal value of largest size. A coupling is the size of eQVzz/h, for the isotope's tabulated quadrupole moment Q (Stone, IAEA, INDC(NDS)-0833, 2021). A site's number counts its element's sites in the structure's order.", "Spin–orbit coupling is left out, which can move the gradients at and beside Te. In our tests it moved some heavy elements' by next to nothing, and Bi's in Bi₂Se₃ by over half."], "caution": "Some of these results are doubtful; see the notes after them.", "structure": {"cell": {"a": 4.094, "b": 22.299, "c": 3.96}, "sites": [["Sc", "4c", 0, 0.0596, 0.25], ["Sc", "4c", 0, 0.338, 0.25], ["Ga", "4c", 0, 0.4616, 0.25], ["Te", "4c", 0, 0.1918, 0.25]], "relaxed_in": "r²SCAN", "starting_structure": "a calculated one from the Alexandria database"}, "values": {"sites": {"Sc1": {"Vzz_1e21_V_per_m2": 0.85, "asymmetry": 0.14, "isotope": "45Sc", "quadrupole_coupling_size_MHz": 4.51, "highest_NQR_line_MHz": 0.964}, "Sc2": {"Vzz_1e21_V_per_m2": -0.42, "asymmetry": 0.88, "isotope": "45Sc", "quadrupole_coupling_size_MHz": 2.24, "highest_NQR_line_MHz": 0.439}, "Ga": {"Vzz_1e21_V_per_m2": 3.14, "asymmetry": 0.69, "Vzz_axis": "along c", "isotope": "69Ga", "quadrupole_coupling_size_MHz": 13.0, "highest_NQR_line_MHz": 6.98}, "Te": {"Vzz_1e21_V_per_m2": 1.73, "asymmetry": 0.86}}}, "ground_state": {"method": "r²SCAN", "program": "dft", "energy_above_hull_meV_per_atom": 3, "magnetic_order": "none"}, "notes_on_the_results": {"notes": ["By Löwdin's projections, Ga's p orbital along the axis of Vzz holds 0.81 electrons, and the two across it 0.97 each on average. These counts move charge from anions to cations, so they compare only between sites with like neighbours, and to about 0.03 electron. In our tests an imbalance of under 0.2 electron followed the gradient poorly.", "At Sc1, Sc2 and Te, a coarser mesh of k-points may change the gradient by up to a quarter, or by 0.04 × 10²¹ V/m² where it is small.", "Where the asymmetry is near 1, Vzz's sign and axis say little."]}, "run_times": {"this_property": ["r²SCAN single point with electric field gradients, 2 runs (8 atoms): 14 s (1,056 k-points) and 19 s (2,340 k-points) on 16 vCPUs (AMD EPYC).", "r²SCAN single point (8 atoms, 528 k-points): 34 s on 4 vCPUs (AMD EPYC).", "Together these used 11 vCPU-minutes."]}}